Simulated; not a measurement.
{"formula": "Sc2Si2O7", "space_group": "Fd-3m", "property": "point defect", "of": {"defect": "Sc vacancy"}, "method": {"name": "r²SCAN supercell at one k-point, searched from several starting structures in PBEsol, corrected for its size, and set against HSE06's band edges", "program": "VASP 6.6.1, with our DFT code for the band edges and the permittivity, and pydefect 0.10.1 for the correction", "known_error": "This sort of defect wasn't checked systematically, but donors' levels deeper than 0.1 eV were 0.4 eV from measured ones on average, and anion vacancies' 0.6 eV, and localised holes were up to 0.8 eV too deep; formation energies were 0.5 eV off for Schottky and Frenkel pairs, nearly all in halides, and a like calculation of neutral oxygen vacancies was 0.8 eV off."}, "notes": ["At a charge of −1 or above, the vacancy's holes can bond the anions around it in many ways. So further starting structures brought those anions together, or moved one towards the empty site. The most promising new structures, if any, were also relaxed in r²SCAN, and count where it finds them clearly lower. A still lower one isn't ruled out.", "Each charge's spin was chosen at a k-point that splits degenerate levels, and in PBEsol unless another came close there, so a higher one may be the true one. Only the nearest neighbours are listed, so longer bonds may be left out. HSE06 often makes so wide a gap too narrow, by a few tenths of an eV or, in the widest, by over 2 eV, so levels may lie further from one edge or both than is given, and one just inside the true gap may be missed. The edges' error also passes into the formation energies of charged states, and of those with a shallow or localised carrier.", "The remaining notes are on the crystal's structure and ground state.", "The measured crystal that matches it was made under high pressure, and may be only metastable at normal pressure.", "A real form can lie above another if it is made at high pressure or temperature. DFT can also misrank two forms, as r²SCAN puts rutile above anatase, and hcp Co above bcc.", "The gap in r²SCAN is typically 20 to 30% too narrow, by our tests."], "caution": "Some of these results are doubtful; see the notes after them.", "values": {"host_band_gap_eV": 5.67, "stable_charges": null, "transition_levels": [{"charges": "-1/-2", "above_valence_band_eV": null, "below_conduction_band_eV": null}, {"charges": "-2/-3", "above_valence_band_eV": 1.57, "below_conduction_band_eV": 4.11, "kind": "hole localised at the defect"}], "formation_energy_with_fermi_level_at_valence_band_top_eV": {"+1": 5.5, "-1": null, "-2": 6.83, "-3": 8.4}, "formation_energy_with_fermi_level_in_mid_gap_eV": -0.12, "growth_for_these_energies": {"favours_the_defect": "most", "chemical_potentials_from_elements_at_0_K_eV": {"Sc": -8.04}, "in_equilibrium_with": ["the phases into which the crystal would decompose, in its place", "O₂ gas at 1000 K and 1 bar", "solid SiO₂ from the Materials Project", "solid Sc₂SiO₅ from the Materials Project"]}, "opposite_growth": {"chemical_potentials_from_elements_at_0_K_eV": {"Sc": -2.89}, "in_equilibrium_with": ["the phases into which the crystal would decompose, in its place", "elemental Si", "solid SiO₂ from the Materials Project", "solid Sc₂SiO₅ from the Materials Project"], "adds_to_formation_energy_eV": 5.15}, "unpaired_electrons": {"-2": 1, "-3": 0}, "capture_of_a_carrier": {"charge_before": -2, "captures": "electron", "zero_phonon_line_eV": 4.11, "relaxation_energy_eV": 1.37, "mean_phonon_energy_meV": 74, "huang_rhys_factor": 18.3, "classical_barrier_to_nonradiative_capture_eV": 1.38, "emission_peak_if_radiative_eV": 2.74, "emission_width_at_300_K_eV": 0.79}}, "structure": {"origin_choice": 2, "cell": {"a": 9.286}, "sites": [["Sc", "16c", 0, 0, 0], ["Si", "16d", 0.5, 0.5, 0.5], ["O", "8a", 0.125, 0.125, 0.125], ["O", "48f", 0.4261, 0.125, 0.125]], "relaxed_in": "r²SCAN", "starting_structure": "a measured one from the Crystallography Open Database"}, "ground_state": {"method": "r²SCAN", "program": "our DFT code", "energy_above_hull_meV_per_atom": 68, "magnetic_order": "none"}, "notes_on_the_results": {"notes": ["Charges from +1 to −3 were calculated, in a supercell of 88 atoms whose images lie 9.3 Å apart. There, at one mean-value k-point, away from Γ, VASP relaxed 29 defect structures with PBEsol, and then, with r²SCAN, the best at each charge that the defect held. A relaxation stops, often at its first step in the second functional, once it is predicted to gain under 4 meV more in the first or 8 meV in the second, and that gain is counted. One that runs out of steps may have up to 50 meV left. The size correction (after Kumagai and Oba) uses a static permittivity of 23.", "Aligned by the mean electrostatic potential, HSE06's valence-band top lies 0.78 eV below r²SCAN's, and its conduction-band bottom 0.55 eV above r²SCAN's, whose gap is 4.35 eV with the supercell's settings. Unless it is said below, a deep level stays put while those edges move, so its depth changes by that edge's shift.", "At the level (−2/−3) the hole is localised on a single O (one with 1 Sc and 2 Si neighbours). Its energy is taken from the orbital that it empties, in the distorted cell with that orbital filled, since r²SCAN would spread it out, and moves with the valence-band top from r²SCAN to HSE06.", "At a charge of −3, its 8 nearest O (at first 2.01 to 2.32 Å away) move about 0.1 Å outwards. At a charge of +1, with two unpaired electrons and 51% of the atoms' spin on one O, one O atom nearby moves 2.1 Å, into the empty site, and then has 1 O at 1.35 Å. At a charge of −2 the defect has the localised hole. 72% of its orbital is on one O. The O's 2 bonds to Si, of 1.74 Å, lengthen by 0.07 Å, and its bond to Sc, of 2.14 Å, lengthens by 0.34 Å.", "These energies put the crystal 37 meV per atom above its competing phases of other formulas, so it is taken as level with them, which narrows the chemical potentials' range or fixes them.", "At a charge of −2 the defect can capture an electron from the conduction-band bottom, which frees 4.11 eV. The atoms then move, by 2.5 amu^½ Å in mass-weighted distance, and give 1.37 eV to phonons, so the emission peaks at 2.74 eV. Of that relaxation, 0.44 eV is the correction for the cell's size, mostly for the ions' polarisation beyond it. The motion and its forces are only those within the cell. By the forces that set off that motion, the phonons' mean energy is 74 meV, and so the Huang–Rhys factor is 18. That makes the band 0.75 eV wide at half its height in the cold, and 0.79 eV at 300 K. The two states' parabolas cross 1.4 eV up, which is the classical barrier to capture without light. Any error in HSE06's gap passes into these energies. Stiff modes rule the phonons' mean energy, so the Huang–Rhys factor is a lower bound. The electron is taken from its band's edge, though by this method it first traps itself in this crystal, by 0.60 eV, which would lower the zero-phonon line by as much. In our tests in GaN, this method's emission peaks were 0.15 to 0.9 eV too low.", "These further numbers aren't settled. A state at a charge of 0 isn't counted, since this method can't put a further, loosely held hole on the same footing as the trapped first one. If it is counted, then by r²SCAN's own states, at +1, 0, −1, −2 and −3, without the trapped one, the metastable (−1/−2) lies 0.56 eV above the valence-band top, (+1/0) lies 0.68 eV above the valence-band top, (0/−3) lies 0.74 eV above the valence-band top and the metastable (0/−1) lies 1.11 eV above the valence-band top. A carrier in a wide orbital is counted from its band edge there, and moves with it from r²SCAN to HSE06. The energy of so spread a hole depends on the cell. At its one k-point, the perfect crystal's highest filled level lies 0.12 eV below the valence-band top.", "With the Fermi level at the valence-band top, Si on Sc's site and a distant vacancy of Si together cost 1.3 eV less, so there this vacancy may turn into such a pair. By this method a hole also traps itself in the perfect crystal, by 0.56 eV, so no more than the rest of its depth binds it to the defect. Whether a charge more positive than −1 is stable isn't known, since that turns on an energy that this method can't give.", "These numbers aren't settled, and are only for information. The charges that came out stable are +1, −2 and −3. With the Fermi level at the valence-band top, the formation energy came out at 6.68 eV or less at a charge of −1. A bound isn't a run's energy, but that of the next charge with a weakly bound carrier added. Counted from the valence-band top, the runs put the level (+1/−2) at 0.44 eV.", "O₂ is taken as no richer than at 1000 K and 1 bar, and all else is at 0 K. With the Fermi level less than 2.88 eV below the conduction-band bottom its energy is below zero, so it would form until it had pushed the Fermi level back.", "The remaining notes are on the crystal's structure and ground state.", "The crystal lies 68 meV per atom above another structure of this formula, a measured one (COD 1528085) in space group C2/m."]}, "run_times": {"this_property": ["Our DFT code, r²SCAN single point (22 atoms, 4×4×4 k-mesh): 7 s on 4 vCPUs (AMD EPYC).", "Our DFT code, HSE06 single point with band energies (22 atoms, 3×3×3 k-mesh, bands at 3 k-points): 28 s on 16 vCPUs (AMD EPYC).", "Our DFT code, r²SCAN single point with band energies (22 atoms, 5×5×5 k-mesh, bands at 4 k-points): 4 s on 4 vCPUs (Intel Xeon 6975P-C).", "Our DFT code, r²SCAN DFPT Γ-point phonons, permittivity and Born charges with their ground state (22 atoms, 4×4×4 k-mesh, further k-points of its own for the field's response): 33 s on 16 vCPUs (AMD EPYC).", "pydefect, finite-size charge corrections, 38 runs: 2 to 8 s each on 4 vCPUs (AMD EPYC), summing to 94 s.", "Its runs, timed or not, include those on the perfect crystal, and any on an element, but not those behind its hull of competing phases."]}}